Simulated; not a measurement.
{"formula": "NbO2", "space_group": "I4_1/a", "property": "relaxed structure and ground state", "method": {"name": "vdW-DF2", "program": "VASP 6.6.1", "in_general": "The crystal is relaxed with density functional theory in VASP, a plane-wave PAW code, using vdW-DF2, a nonlocal van der Waals functional, with spin. DFT starts from a learned potential's guess (PET-MAD or PET-OMat) where that lies near the starting structure, and from the starting structure too where the guess goes far. A few collinear magnetic orders are tried wherever a moment survives, and the relaxation keeps the starting symmetry unless such an order lowers it. All this is at 0 K, for perfectly ordered crystals, without zero-point energy, spin–orbit coupling or a Hubbard U. VASP gives the energies, forces and stresses, and our own optimiser moves the atoms and the cell, with the stress corrected for the finite cutoff."}, "values": {"volume_Å3_per_atom": 12.56, "density_g_per_cm3": 5.51, "formation_energy_eV_per_atom": -2.898, "band_gap_eV": 0.49, "least_direct_gap_eV": 0.6, "magnetic_order": "none"}, "structure": {"origin_choice": 2, "cell": {"a": 13.991, "c": 6.158}, "sites": [["Nb", "16f", 0.1147, 0.1247, 0.4749], ["Nb", "16f", 0.1251, 0.3841, 0.2211], ["O", "16f", 0.013, 0.3743, -0.01], ["O", "16f", 0.025, 0.3755, 0.5028], ["O", "16f", 0.1249, 0.0233, 0.7488], ["O", "16f", 0.125, 0.0134, 0.2581]], "relaxed_in": "vdW-DF2", "starting_structure": "a measured one from the Crystallography Open Database", "before_relaxation": {"space_group": "I4_1/a", "origin_choice": 2, "cell": {"a": 13.7, "c": 5.987}, "sites": [["Nb", "16f", 0.118, 0.125, 0.483], ["Nb", "16f", 0.125, 0.383, 0.234], ["O", "16f", 0.014, 0.37, 0.001], ["O", "16f", 0.029, 0.375, 0.501], ["O", "16f", 0.124, 0.03, 0.743], ["O", "16f", 0.132, 0.016, 0.253]]}}, "measured": ["Measured at an unlisted temperature: a = 13.700 Å and c = 5.987 Å (Arkiv foer Kemi 19, 435, 1962; COD 1538349). The relaxed volume is 7.3% larger. In the measured cell, the relaxed fractional coordinates put every atom within 0.11 Å of its measured place."], "notes_on_the_results": {"notes": ["Relaxed NbO₂: space group I4_1/a, 48 atoms in the primitive cell, 12.56 Å³ per atom, 5.51 g/cm³", "Neighbours: Nb1 has 6 O at 1.96 to 2.21 Å and 1 Nb at 2.76 Å [NbO₆ octahedron, uneven bonds, angles 80 to 99°]. Nb2 has 6 O at 1.96 to 2.24 Å and 1 Nb at 2.76 Å [NbO₆ octahedron, uneven bonds, angles 78 to 97°]. O1 has 3 Nb (1 at 2.06, 1 at 2.07 and 1 at 2.12 Å). O2 has 3 Nb (1 at 1.96, 1 at 2.19 and 1 at 2.23 Å). O3 has 3 Nb (1 at 1.96, 1 at 2.21 and 1 at 2.24 Å). O4 has 3 Nb (1 at 2.06, 1 at 2.09 and 1 at 2.11 Å).", "Formation energy: −2.898 eV per atom, from bcc Nb (space group Im-3m) and O₂ molecules.", "Magnetism: no moments. No lower state came from starting with parallel or opposed spins.", "Band gap (vdW-DF2): 0.49 eV, indirect, from a point near k = (0.06, 0.04, 0.52) to Γ. The least direct gap is 0.60 eV, at a point near k = (0, 0, 0.17). Here k is in the reciprocal axes of the conventional cell."]}, "run_times": {"this_calculation": ["The learned potential PET-MAD, first guess at the structure, which DFT may not use (48 atoms): 16 s on 4 vCPUs (Intel Xeon).", "VASP, vdW-DF2 single point, 5 runs (48 atoms): from 4.5 min (24 k-points, light settings) to 15 min (96 k-points) on 32 vCPUs, summing to 49 min.", "The learned potential PET-OMat, finite-difference Hessian to precondition DFT's relaxation (48 atoms): 11 s on 4 vCPUs (Intel Xeon).", "VASP, vdW-DF2 relaxation (48 atoms, 24 k-points, 5 steps): 23 min on 32 vCPUs (AMD EPYC).", "VASP, vdW-DF2 single point with band energies (48 atoms, 45 k-points, bands at 85 k-points): 22 min on 32 vCPUs (AMD EPYC).", "Together these used 50 vCPU-hours."]}}